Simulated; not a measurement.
{"formula": "CoNiCu", "space_group": "P4/nmm", "property": "electric field gradients and quadrupole couplings", "method": {"name": "r²SCAN", "program": "our DFT code", "known_error": "In our tests on 74 crystals, none a known magnet or with a U, 83 quadrupole couplings lay typically 10% from the measured ones, but small ones can be far off, and in four salts with nearly degenerate d orbitals Fe's Mössbauer splittings were mostly 1.6 to 3 times too large."}, "notes": ["The gradients are for atoms at rest. Vzz is the tensor's principal value of largest size. A coupling is the size of eQVzz/h, for the isotope's tabulated quadrupole moment Q (Stone, IAEA, INDC(NDS)-0833, 2021).", "The gradient at Ni is less sure than the known error says. In our repeats of gradients over 0.3 × 10²¹ V/m² that passed our other checks, our DFT code's and VASP's sizes differed by over a quarter at 17 of 48 sites of Ni and 12 of 44 of Ir, against 4% of all others.", "The gradients are those of the magnetic state, whose order, uneven filling of the orbitals or slight distortion can give a site a gradient or an asymmetry that the structure's symmetry forbids. Where it makes a site's atoms differ, the largest is given. An NQR line leaves out the hyperfine field of that order, which would split it.", "The remaining notes are on the crystal's structure and ground state.", "r²SCAN puts the magnetic metals Cr, Fe and Co too low in energy beside many of their compounds, so one that has been made can seem unstable, most of all where that element is among its competing phases.", "r²SCAN can give a metal moments that are too large, or that the real one lacks, and can choose the wrong order."], "caution": "Some of these results are doubtful; see the notes after them.", "structure": {"origin_choice": 2, "cell": {"a": 2.495, "c": 10.472}, "sites": [["Co", "2c", 0.25, 0.25, 0.0824], ["Ni", "2c", 0.25, 0.25, 0.7562], ["Cu", "2c", 0.25, 0.25, 0.4138]], "relaxed_in": "r²SCAN", "starting_structure": "a calculated one from the Alexandria database"}, "values": {"sites": {"Co": {"Vzz_1e21_V_per_m2": 1.19, "asymmetry": 0.0, "isotope": "59Co", "quadrupole_coupling_size_MHz": 12.0, "highest_NQR_line_MHz": 2.58}, "Ni": {"Vzz_1e21_V_per_m2": -0.59, "asymmetry": 0.0, "isotope": "61Ni", "quadrupole_coupling_size_MHz": 2.29, "highest_NQR_line_MHz": 1.15}, "Cu": {"Vzz_1e21_V_per_m2": 0.23, "asymmetry": 0.0, "Vzz_axis": "along c", "isotope": "63Cu", "quadrupole_coupling_size_MHz": 1.22, "highest_NQR_line_MHz": 0.608}}}, "ground_state": {"method": "r²SCAN", "program": "our DFT code", "energy_above_hull_meV_per_atom": 36, "magnetic_order": "ferromagnetic", "kind_of_order_is_decided_in_this_method": false}, "notes_on_the_results": {"notes": ["By Löwdin's projections, Cu's d orbitals hold 9.78 electrons, and dxy + dx²−y² − (dxz + dyz)/2 − dz² is +0.01, with z along the axis of Vzz. These counts move charge from anions to cations, so they compare only between sites with like neighbours, and to about 0.03 electron. A positive imbalance makes Vzz more positive, but uneven p orbitals, which aren't counted, often outweigh it.", "At Co and Ni, a coarser mesh of k-points may change the gradient by up to a quarter, or by 0.04 × 10²¹ V/m² where it is small.", "The remaining notes are on the crystal's structure and ground state.", "The magnetic order is undecided, since the lowest states are too close to rank with confidence."]}, "run_times": {"this_property": ["Our DFT code, r²SCAN single point with electric field gradients, 2 runs (6 atoms, spin-polarised): 33 s (2,704 k-points) and 83 s (6,250 k-points) on 16 vCPUs (AMD EPYC).", "Our DFT code, r²SCAN single point (6 atoms, 1,568 k-points, spin-polarised): 66 s on 4 vCPUs (AMD EPYC).", "Together these used 35 vCPU-minutes."]}}